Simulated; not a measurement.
{"formula": "TaMnFeGe", "space_group": "F-43m", "property": "band gap under pressure", "method": {"name": "r²SCAN, from cells of slightly less and more volume with the shape and atoms relaxed, at 0 K", "program": "dft", "known_error": "In our tests of r²SCAN on nine mostly stiff crystals without moments, the gap's dE/d ln V was on average 1.0 eV from the measured one and its dE/dP 7 meV per GPa, though a soft crystal's error per GPa can be many times that."}, "notes": ["The slopes leave out spin–orbit coupling, which can change them.", "The remaining notes are on the crystal's structure and ground state.", "r²SCAN puts the magnetic metals Cr, Fe and Co too low in energy beside many of their compounds, so one that has been made can seem unstable, most of all where that element is among its competing phases.", "In an intermetallic compound, boride, carbide or silicide of a transition metal, the gap in r²SCAN can be too wide as well as too narrow."], "caution": "Some of these results are doubtful; see the notes after them.", "values": {"gap_slope_with_pressure_meV_per_GPa": -4.1, "gap_slope_with_log_volume_eV": 1.04, "least_direct_gap_slope_with_log_volume_eV": -0.73, "hydrostatic_bulk_modulus_GPa": 252}, "structure": {"cell": {"a": 5.872}, "sites": [["Ta", "4a", 0, 0, 0], ["Mn", "4c", 0.25, 0.25, 0.25], ["Fe", "4d", 0.75, 0.75, 0.75], ["Ge", "4b", 0.5, 0.5, 0.5]], "relaxed_in": "r²SCAN", "starting_structure": "a calculated one from the Open Quantum Materials Database"}, "ground_state": {"method": "r²SCAN", "program": "dft", "energy_above_hull_meV_per_atom": 171, "band_gap_eV": 0.59, "band_gap_with_spin_orbit_eV": 0.52, "magnetic_order": "none"}, "notes_on_the_results": {"notes": ["With 2% less and more volume (steps of 0.02 in ln V), and the shape and atoms relaxed, the pressure changes by +5.27 and −4.83 GPa, which is a bulk modulus of 252 GPa.", "The r²SCAN gap changes by −22 meV when squeezed and by +20 meV when stretched, so dE/d ln V is 1.04 eV and dE/dP is −4.1 meV per GPa.", "The least direct gap changes by +15 meV when squeezed and by −15 meV when stretched, so its dE/d ln V is −0.73 eV and its dE/dP is 2.9 meV per GPa.", "A slope of under 1 eV in the volume is within the method's error, so even its sign is unsure."]}, "run_times": {"this_property": ["r²SCAN relaxation in a fixed cell, 3 runs (4 atoms, 9×9×9 k-mesh, 1 step): 8 to 9 s each on 4 vCPUs (AMD EPYC), summing to 25 s.", "r²SCAN single point with band energies, 3 runs (4 atoms, 432 k-points, bands at 33 k-points): 5 to 6 s each on 4 vCPUs (AMD EPYC), summing to 17 s.", "Together these used 2.8 vCPU-minutes."]}}